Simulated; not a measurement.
{"formula": "CaAgCu2Cl6", "space_group": "P-1", "property": "Bader charges", "method": {"name": "r²SCAN+U (U = 3 eV on Cu), with Bader's analysis of the density", "program": "our DFT code", "known_error": "In our tests on over 100 crystals, our DFT code's and VASP's mean charges of an element differed by 0.01 e in the median, and by about 0.3 e at most, in perchlorates, where our DFT code's match a calculation with all the electrons."}, "notes": ["Sites are numbered by element in the order of the structure's list, and are given only where an element's atoms differ by 0.05 e or more.", "A Bader charge is not an oxidation state: in a salt it's usually smaller, and in an alloy it also counts how the atoms share the space.", "Our own script averages the atoms' charges, and gives any maximum of the density on a bond between two like atoms of a non-metal or metalloid to those atoms.", "The remaining notes are on the crystal's structure and ground state.", "In our tests on five chlorides and bromides, the gap in r²SCAN with a U was up to 1.5 eV too narrow.", "r²SCAN+U can choose the wrong magnetic order, or give one to a crystal that really has none.", "Where Cu is beyond divalent, the gap and the moments can be false: r²SCAN with a U gave both to LaCuO₃, whose films are paramagnetic metals (Wang et al., arXiv:2504.07369, 2025)."], "caution": "The crystal's structure or ground state is in some doubt; see the notes after the results.", "values": {"mean_charges_e": {"Ag": 0.67, "Ca": 1.6, "Cu": 0.81, "Cl": -0.65}, "charges_of_unlike_sites_e": {"Cu1": 0.78, "Cu2": 0.84, "Cl1": -0.57, "Cl2": -0.63, "Cl3": -0.75, "Cl4": -0.74, "Cl5": -0.57, "Cl6": -0.65}, "mean_basin_volumes_Å3": {"Ag": 19.6, "Ca": 13.2, "Cu": 14.4, "Cl": 29.5}}, "structure": {"cell": {"a": 6.711, "b": 8.422, "c": 8.66, "alpha": 85.95, "beta": 79.78, "gamma": 82.96}, "sites": [["Ag", "2i", 0.2432, 0.2126, 0.2748], ["Ca", "2i", 0.2535, 0.6028, 0.8999], ["Cu", "2i", 0.224, 0.108, 0.7519], ["Cu", "2i", 0.2983, 0.7406, 0.3964], ["Cl", "2i", 0.0897, 0.9337, 0.294], ["Cl", "2i", 0.113, 0.6424, 0.6215], ["Cl", "2i", 0.1354, 0.2981, 0.9619], ["Cl", "2i", 0.362, 0.544, 0.1976], ["Cl", "2i", 0.3893, 0.2491, 0.5507], ["Cl", "2i", 0.3952, 0.8924, 0.8626]], "relaxed_in": "r²SCAN+U (U = 3 eV on Cu)", "starting_structure": "a calculated one from the Alexandria database"}, "ground_state": {"method": "r²SCAN+U", "program": "our DFT code", "energy_above_hull_meV_per_atom": 29, "magnetic_order": "antiferromagnetic", "kind_of_order_is_decided_in_this_method": false}, "notes_on_the_results": {"notes": ["The remaining notes are on the crystal's structure and ground state.", "The crystal's relaxation began in space group C2/c with 20 atoms in the primitive cell, and didn't keep that symmetry.", "The magnetic order is undecided, since the lowest states are too close to rank with confidence.", "The gap depends on the order: in r²SCAN+U and on the same k-points, another state, with a net moment of 1.0 μB per formula unit, has a gap that is 0.22 eV narrower."]}, "run_times": {"this_property": ["Our DFT code, r²SCAN+U single point with Bader charges (40 atoms, 48 k-points, spin-polarised): 3.0 min on 16 vCPUs (AMD EPYC)."]}}